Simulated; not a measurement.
{"formula": "RbY(SeO3)2", "space_group": "Pnma", "property": "infrared spectrum", "method": {"name": "r²SCAN, from the harmonic vibrations at Γ and the Born charges", "program": "dft", "known_error": "In our tests of r²SCAN on 200 measured infrared and Raman lines of 41 crystals, half of the frequencies were within 1.6% and nine in ten within 7%, soft ones worst, but no intensity was compared with a measurement."}, "notes": ["By symmetry, the optical modes are 18Ag + 12B1g + 18B2g + 12B3g, seen in Raman spectra alone; 17B1u + 11B2u + 17B3u, seen in infrared spectra alone; and 12Au, seen in neither.", "Only a few kinds of bond are examined in naming a mode's motion, so it may also stretch others.", "The lines are at their harmonic, transverse frequencies. Stability away from Γ wasn't calculated. Intensities are areas, averaged over directions and for a mole of the formula as it's written. A relative one has the largest as 100, and is null where symmetry forbids the line. Brackets give the direction of the field that is absorbed. Only the main shares of the kinetic energy are given.", "The remaining notes are on the crystal's structure and ground state.", "The gap in r²SCAN is typically 20 to 30% too narrow, by our tests."], "values": {"infrared_active_lines": 45, "strongest_line_cm-1": 701, "its_intensity_km_per_mol": 1506, "total_intensity_km_per_mol": 5808, "highest_polar_longitudinal_frequency_cm-1": 884, "lines": [{"frequency_cm-1": 42, "symmetry": "B3g", "relative_intensity": null, "raman_active": true, "kinetic_energy": "Se 40%, Y 24%, O 19%", "motion": "shifts SeO₃ groups"}, {"frequency_cm-1": 43, "symmetry": "B2g", "relative_intensity": null, "raman_active": true, "kinetic_energy": "Se 32%, Rb 31%, Y 19%"}, {"frequency_cm-1": 45, "symmetry": "Ag", "relative_intensity": null, "raman_active": true, "kinetic_energy": "Se 53%, O 35%", "motion": "shifts SeO₃ groups"}, {"frequency_cm-1": 47, "symmetry": "B3u (∥ a)", "relative_intensity": 0, "raman_active": false, "kinetic_energy": "Rb 42%, Se 34%, O 15%"}, {"frequency_cm-1": 49, "symmetry": "B1u (∥ c)", "relative_intensity": 0, "raman_active": false, "kinetic_energy": "Se 55%, O 34%", "motion": "shifts SeO₃ groups"}, {"frequency_cm-1": 52, "symmetry": "Au", "relative_intensity": null, "raman_active": false, "kinetic_energy": "O 42%, Se 32%, Rb 15%", "motion": "shifts SeO₃ groups"}, {"frequency_cm-1": 61, "symmetry": "B2g", "relative_intensity": null, "raman_active": true, "kinetic_energy": "Se 47%, O 31%, Rb 17%", "motion": "shifts SeO₃ groups"}, {"frequency_cm-1": 61, "symmetry": "Ag", "relative_intensity": null, "raman_active": true, "kinetic_energy": "Rb 66%, Se 17%"}, {"frequency_cm-1": 62, "symmetry": "B1g", "relative_intensity": null, "raman_active": true, "kinetic_energy": "Se 37%, O 26%, Y 22%"}, {"frequency_cm-1": 65, "symmetry": "Au", "relative_intensity": null, "raman_active": false, "kinetic_energy": "Rb 38%, Se 26%, O 25%"}, {"frequency_cm-1": 67, "symmetry": "B2u (∥ b)", "relative_intensity": 2, "raman_active": false, "kinetic_energy": "O 62%, Se 34%"}, {"frequency_cm-1": 77, "symmetry": "B3u (∥ a)", "relative_intensity": 1, "raman_active": false, "kinetic_energy": "Se 52%, O 35%", "motion": "shifts SeO₃ groups"}, {"frequency_cm-1": 78, "symmetry": "B1u (∥ c)", "relative_intensity": 0, "raman_active": false, "kinetic_energy": "Rb 78%"}, {"frequency_cm-1": 79, "symmetry": "B2g", "relative_intensity": null, "raman_active": true, "kinetic_energy": "Rb 62%, Se 22%"}, {"frequency_cm-1": 84, "symmetry": "Ag", "relative_intensity": null, "raman_active": true, "kinetic_energy": "Se 46%, Rb 31%, O 21%"}, {"frequency_cm-1": 85, "symmetry": "Au", "relative_intensity": null, "raman_active": false, "kinetic_energy": "O 41%, Se 26%, Rb 24%"}, {"frequency_cm-1": 88, "symmetry": "B1g", "relative_intensity": null, "raman_active": true, "kinetic_energy": "Rb 74%, Y 15%"}, {"frequency_cm-1": 88, "symmetry": "Ag", "relative_intensity": null, "raman_active": true, "kinetic_energy": "Rb 42%, Se 29%, Y 17%"}, {"frequency_cm-1": 89, "symmetry": "B3g", "relative_intensity": null, "raman_active": true, "kinetic_energy": "Rb 52%, O 32%"}, {"frequency_cm-1": 91, "symmetry": "B3u (∥ a)", "relative_intensity": 0, "raman_active": false, "kinetic_energy": "Rb 53%, Se 30%"}, {"frequency_cm-1": 94, "symmetry": "B2u (∥ b)", "relative_intensity": 0, "raman_active": false, "kinetic_energy": "Rb 70%"}, {"frequency_cm-1": 97, "symmetry": "B1u (∥ c)", "relative_intensity": 1, "raman_active": false, "kinetic_energy": "Rb 46%, Se 30%, O 16%"}, {"frequency_cm-1": 98, "symmetry": "B3g", "relative_intensity": null, "raman_active": true, "kinetic_energy": "O 63%, Rb 20%", "motion": "turns SeO₃ groups"}, {"frequency_cm-1": 102, "symmetry": "B2g", "relative_intensity": null, "raman_active": true, "kinetic_energy": "Se 57%, O 22%", "motion": "shifts SeO₃ groups"}, {"frequency_cm-1": 108, "symmetry": "B1g", "relative_intensity": null, "raman_active": true, "kinetic_energy": "O 76%, Se 22%", "motion": "turns SeO₃ groups"}, {"frequency_cm-1": 109, "symmetry": "B2u (∥ b)", "relative_intensity": 0, "raman_active": false, "kinetic_energy": "O 93%", "motion": "turns SeO₃ groups"}, {"frequency_cm-1": 110, "symmetry": "B3u (∥ a)", "relative_intensity": 0, "raman_active": false, "kinetic_energy": "Rb 60%, Se 24%"}, {"frequency_cm-1": 111, "symmetry": "B1u (∥ c)", "relative_intensity": 0, "raman_active": false, "kinetic_energy": "Rb 41%, Se 27%, Y 19%"}, {"frequency_cm-1": 111, "symmetry": "B2g", "relative_intensity": null, "raman_active": true, "kinetic_energy": "Rb 65%, Se 17%"}, {"frequency_cm-1": 112, "symmetry": "Ag", "relative_intensity": null, "raman_active": true, "kinetic_energy": "Se 41%, Rb 39%, O 19%", "motion": "shifts SeO₃ groups"}, {"frequency_cm-1": 118, "symmetry": "Ag", "relative_intensity": null, "raman_active": true, "kinetic_energy": "Se 41%, Y 29%, O 23%"}, {"frequency_cm-1": 119, "symmetry": "B1u (∥ c)", "relative_intensity": 0, "raman_active": false, "kinetic_energy": "Se 62%, O 29%", "motion": "shifts SeO₃ groups"}, {"frequency_cm-1": 125, "symmetry": "B1g", "relative_intensity": null, "raman_active": true, "kinetic_energy": "O 48%, Se 44%", "motion": "shifts SeO₃ groups"}, {"frequency_cm-1": 126, "symmetry": "Au", "relative_intensity": null, "raman_active": false, "kinetic_energy": "O 77%, Rb 17%", "motion": "turns SeO₃ groups"}, {"frequency_cm-1": 127, "symmetry": "B3u (∥ a)", "relative_intensity": 0, "raman_active": false, "kinetic_energy": "Se 45%, O 32%", "motion": "shifts SeO₃ groups"}, {"frequency_cm-1": 128, "symmetry": "B3g", "relative_intensity": null, "raman_active": true, "kinetic_energy": "O 51%, Se 35%", "motion": "shifts SeO₃ groups"}, {"frequency_cm-1": 132, "symmetry": "B2g", "relative_intensity": null, "raman_active": true, "kinetic_energy": "O 38%, Se 38%"}, {"frequency_cm-1": 139, "symmetry": "B2g", "relative_intensity": null, "raman_active": true, "kinetic_energy": "Se 46%, O 32%", "motion": "shifts SeO₃ groups"}, {"frequency_cm-1": 144, "symmetry": "B1g", "relative_intensity": null, "raman_active": true, "kinetic_energy": "O 69%, Se 27%", "motion": "turns SeO₃ groups"}, {"frequency_cm-1": 147, "symmetry": "B3g", "relative_intensity": null, "raman_active": true, "kinetic_energy": "O 61%, Se 32%", "motion": "turns SeO₃ groups"}, {"frequency_cm-1": 150, "symmetry": "B2u (∥ b)", "relative_intensity": 0, "raman_active": false, "kinetic_energy": "O 76%", "motion": "turns SeO₃ groups"}, {"frequency_cm-1": 153, "symmetry": "Au", "relative_intensity": null, "raman_active": false, "kinetic_energy": "O 75%", "motion": "turns SeO₃ groups"}, {"frequency_cm-1": 166, "symmetry": "B3g", "relative_intensity": null, "raman_active": true, "kinetic_energy": "O 84%", "motion": "turns SeO₃ groups"}, {"frequency_cm-1": 168, "symmetry": "B2u (∥ b)", "relative_intensity": 9, "raman_active": false, "kinetic_energy": "O 68%, Y 15%", "motion": "turns SeO₃ groups"}, {"frequency_cm-1": 168, "symmetry": "Au", "relative_intensity": null, "raman_active": false, "kinetic_energy": "O 61%, Y 20%, Se 19%"}, {"frequency_cm-1": 170, "symmetry": "Ag", "relative_intensity": null, "raman_active": true, "kinetic_energy": "O 35%, Y 29%, Se 27%"}, {"frequency_cm-1": 174, "symmetry": "B1u (∥ c)", "relative_intensity": 0, "raman_active": false, "kinetic_energy": "O 45%, Y 32%, Se 20%"}, {"frequency_cm-1": 178, "symmetry": "B3u (∥ a)", "relative_intensity": 5, "raman_active": false, "kinetic_energy": "Y 45%, Se 31%, O 22%"}, {"frequency_cm-1": 181, "symmetry": "B1g", "relative_intensity": null, "raman_active": true, "kinetic_energy": "O 75%, Y 21%", "motion": "turns SeO₃ groups"}, {"frequency_cm-1": 186, "symmetry": "Ag", "relative_intensity": null, "raman_active": true, "kinetic_energy": "Y 46%, O 36%, Se 16%"}, {"frequency_cm-1": 195, "symmetry": "B3u (∥ a)", "relative_intensity": 2, "raman_active": false, "kinetic_energy": "Y 44%, O 40%"}, {"frequency_cm-1": 199, "symmetry": "B2g", "relative_intensity": null, "raman_active": true, "kinetic_energy": "Y 74%, O 16%"}, {"frequency_cm-1": 202, "symmetry": "Au", "relative_intensity": null, "raman_active": false, "kinetic_energy": "O 94%", "motion": "turns SeO₃ groups"}, {"frequency_cm-1": 204, "symmetry": "B2u (∥ b)", "relative_intensity": 5, "raman_active": false, "kinetic_energy": "O 81%, Se 19%", "motion": "turns SeO₃ groups"}, {"frequency_cm-1": 208, "symmetry": "B1g", "relative_intensity": null, "raman_active": true, "kinetic_energy": "O 89%", "motion": "turns SeO₃ groups"}, {"frequency_cm-1": 218, "symmetry": "B3g", "relative_intensity": null, "raman_active": true, "kinetic_energy": "O 85%", "motion": "turns SeO₃ groups"}, {"frequency_cm-1": 218, "symmetry": "B1u (∥ c)", "relative_intensity": 7, "raman_active": false, "kinetic_energy": "Y 54%, Se 26%, O 17%"}, {"frequency_cm-1": 239, "symmetry": "Au", "relative_intensity": null, "raman_active": false, "kinetic_energy": "O 41%, Y 36%, Se 24%"}, {"frequency_cm-1": 242, "symmetry": "B2u (∥ b)", "relative_intensity": 21, "raman_active": false, "kinetic_energy": "O 44%, Y 39%, Se 17%"}, {"frequency_cm-1": 243, "symmetry": "B1u (∥ c)", "relative_intensity": 0, "raman_active": false, "kinetic_energy": "O 90%", "motion": "turns SeO₃ groups"}, {"frequency_cm-1": 251, "symmetry": "Ag", "relative_intensity": null, "raman_active": true, "kinetic_energy": "O 70%, Y 27%"}, {"frequency_cm-1": 262, "symmetry": "B1g", "relative_intensity": null, "raman_active": true, "kinetic_energy": "O 64%, Y 25%", "motion": "turns SeO₃ groups"}, {"frequency_cm-1": 262, "symmetry": "B3g", "relative_intensity": null, "raman_active": true, "kinetic_energy": "O 61%, Y 28%", "motion": "turns SeO₃ groups"}, {"frequency_cm-1": 263, "symmetry": "B3u (∥ a)", "relative_intensity": 13, "raman_active": false, "kinetic_energy": "O 74%, Y 18%"}, {"frequency_cm-1": 270, "symmetry": "B3u (∥ a)", "relative_intensity": 0, "raman_active": false, "kinetic_energy": "O 66%, Y 29%"}, {"frequency_cm-1": 278, "symmetry": "B1u (∥ c)", "relative_intensity": 19, "raman_active": false, "kinetic_energy": "O 56%, Y 39%", "motion": "stretches Y–O"}, {"frequency_cm-1": 283, "symmetry": "B2g", "relative_intensity": null, "raman_active": true, "kinetic_energy": "O 73%, Y 18%"}, {"frequency_cm-1": 288, "symmetry": "B2g", "relative_intensity": null, "raman_active": true, "kinetic_energy": "O 79%, Y 19%", "motion": "turns SeO₃ groups"}, {"frequency_cm-1": 288, "symmetry": "Ag", "relative_intensity": null, "raman_active": true, "kinetic_energy": "O 74%, Y 23%"}, {"frequency_cm-1": 351, "symmetry": "B2u (∥ b)", "relative_intensity": 7, "raman_active": false, "kinetic_energy": "O 96%", "motion": "bends SeO₃ groups"}, {"frequency_cm-1": 351, "symmetry": "Au", "relative_intensity": null, "raman_active": false, "kinetic_energy": "O 96%", "motion": "bends SeO₃ groups"}, {"frequency_cm-1": 358, "symmetry": "Ag", "relative_intensity": null, "raman_active": true, "kinetic_energy": "O 84%, Se 15%", "motion": "bends SeO₃ groups"}, {"frequency_cm-1": 362, "symmetry": "B1u (∥ c)", "relative_intensity": 0, "raman_active": false, "kinetic_energy": "O 85%", "motion": "bends SeO₃ groups"}, {"frequency_cm-1": 363, "symmetry": "B2g", "relative_intensity": null, "raman_active": true, "kinetic_energy": "O 80%, Se 17%", "motion": "bends SeO₃ groups"}, {"frequency_cm-1": 369, "symmetry": "B3u (∥ a)", "relative_intensity": 0, "raman_active": false, "kinetic_energy": "O 83%", "motion": "bends SeO₃ groups"}, {"frequency_cm-1": 376, "symmetry": "B1g", "relative_intensity": null, "raman_active": true, "kinetic_energy": "O 94%", "motion": "bends SeO₃ groups"}, {"frequency_cm-1": 377, "symmetry": "B3g", "relative_intensity": null, "raman_active": true, "kinetic_energy": "O 94%", "motion": "bends SeO₃ groups"}, {"frequency_cm-1": 390, "symmetry": "Au", "relative_intensity": null, "raman_active": false, "kinetic_energy": "O 86%", "motion": "bends SeO₃ groups"}, {"frequency_cm-1": 391, "symmetry": "B2u (∥ b)", "relative_intensity": 0, "raman_active": false, "kinetic_energy": "O 85%", "motion": "bends SeO₃ groups"}, {"frequency_cm-1": 392, "symmetry": "B1g", "relative_intensity": null, "raman_active": true, "kinetic_energy": "O 88%", "motion": "bends SeO₃ groups"}, {"frequency_cm-1": 393, "symmetry": "B3g", "relative_intensity": null, "raman_active": true, "kinetic_energy": "O 87%", "motion": "bends SeO₃ groups"}, {"frequency_cm-1": 395, "symmetry": "B1u (∥ c)", "relative_intensity": 4, "raman_active": false, "kinetic_energy": "O 82%, Se 17%", "motion": "bends SeO₃ groups"}, {"frequency_cm-1": 396, "symmetry": "B3u (∥ a)", "relative_intensity": 1, "raman_active": false, "kinetic_energy": "O 81%, Se 18%", "motion": "bends SeO₃ groups"}, {"frequency_cm-1": 400, "symmetry": "Ag", "relative_intensity": null, "raman_active": true, "kinetic_energy": "O 81%, Se 16%", "motion": "bends SeO₃ groups"}, {"frequency_cm-1": 407, "symmetry": "B2g", "relative_intensity": null, "raman_active": true, "kinetic_energy": "O 82%", "motion": "bends SeO₃ groups"}, {"frequency_cm-1": 445, "symmetry": "B3u (∥ a)", "relative_intensity": 23, "raman_active": false, "kinetic_energy": "O 76%, Se 22%", "motion": "bends SeO₃ groups"}, {"frequency_cm-1": 451, "symmetry": "Ag", "relative_intensity": null, "raman_active": true, "kinetic_energy": "O 78%, Se 20%", "motion": "bends SeO₃ groups"}, {"frequency_cm-1": 458, "symmetry": "B2g", "relative_intensity": null, "raman_active": true, "kinetic_energy": "O 81%, Se 17%", "motion": "bends SeO₃ groups"}, {"frequency_cm-1": 469, "symmetry": "B1u (∥ c)", "relative_intensity": 5, "raman_active": false, "kinetic_energy": "O 75%, Se 24%", "motion": "bends SeO₃ groups"}, {"frequency_cm-1": 475, "symmetry": "Ag", "relative_intensity": null, "raman_active": true, "kinetic_energy": "O 77%, Se 20%", "motion": "bends SeO₃ groups"}, {"frequency_cm-1": 480, "symmetry": "B3u (∥ a)", "relative_intensity": 0, "raman_active": false, "kinetic_energy": "O 79%, Se 19%", "motion": "bends SeO₃ groups"}, {"frequency_cm-1": 480, "symmetry": "B1u (∥ c)", "relative_intensity": 0, "raman_active": false, "kinetic_energy": "O 80%, Se 16%", "motion": "bends SeO₃ groups"}, {"frequency_cm-1": 483, "symmetry": "B2g", "relative_intensity": null, "raman_active": true, "kinetic_energy": "O 77%, Se 19%", "motion": "bends SeO₃ groups"}, {"frequency_cm-1": 700, "symmetry": "Au", "relative_intensity": null, "raman_active": false, "kinetic_energy": "O 81%, Se 19%", "motion": "stretches Se–O antisymmetrically"}, {"frequency_cm-1": 701, "symmetry": "B2u (∥ b)", "relative_intensity": 100, "raman_active": false, "kinetic_energy": "O 81%, Se 19%", "motion": "stretches Se–O antisymmetrically"}, {"frequency_cm-1": 705, "symmetry": "B3g", "relative_intensity": null, "raman_active": true, "kinetic_energy": "O 80%, Se 20%", "motion": "stretches Se–O antisymmetrically"}, {"frequency_cm-1": 706, "symmetry": "B1g", "relative_intensity": null, "raman_active": true, "kinetic_energy": "O 80%, Se 19%", "motion": "stretches Se–O antisymmetrically"}, {"frequency_cm-1": 709, "symmetry": "B1u (∥ c)", "relative_intensity": 43, "raman_active": false, "kinetic_energy": "O 82%, Se 18%", "motion": "stretches Se–O antisymmetrically"}, {"frequency_cm-1": 710, "symmetry": "Ag", "relative_intensity": null, "raman_active": true, "kinetic_energy": "O 83%, Se 17%", "motion": "stretches Se–O antisymmetrically"}, {"frequency_cm-1": 717, "symmetry": "B3u (∥ a)", "relative_intensity": 42, "raman_active": false, "kinetic_energy": "O 81%, Se 19%", "motion": "stretches Se–O antisymmetrically"}, {"frequency_cm-1": 718, "symmetry": "B2u (∥ b)", "relative_intensity": 30, "raman_active": false, "kinetic_energy": "O 82%, Se 18%", "motion": "stretches Se–O antisymmetrically"}, {"frequency_cm-1": 718, "symmetry": "B3g", "relative_intensity": null, "raman_active": true, "kinetic_energy": "O 82%, Se 18%", "motion": "stretches Se–O antisymmetrically"}, {"frequency_cm-1": 721, "symmetry": "B1g", "relative_intensity": null, "raman_active": true, "kinetic_energy": "O 81%, Se 19%", "motion": "stretches Se–O antisymmetrically"}, {"frequency_cm-1": 722, "symmetry": "Au", "relative_intensity": null, "raman_active": false, "kinetic_energy": "O 81%, Se 19%", "motion": "stretches Se–O antisymmetrically"}, {"frequency_cm-1": 759, "symmetry": "Ag", "relative_intensity": null, "raman_active": true, "kinetic_energy": "O 82%, Se 18%", "motion": "stretches Se–O antisymmetrically"}, {"frequency_cm-1": 760, "symmetry": "B2g", "relative_intensity": null, "raman_active": true, "kinetic_energy": "O 82%, Se 18%", "motion": "stretches Se–O antisymmetrically"}, {"frequency_cm-1": 779, "symmetry": "B1u (∥ c)", "relative_intensity": 19, "raman_active": false, "kinetic_energy": "O 85%", "motion": "stretches Se–O antisymmetrically"}, {"frequency_cm-1": 787, "symmetry": "B2g", "relative_intensity": null, "raman_active": true, "kinetic_energy": "O 84%, Se 16%", "motion": "stretches Se–O antisymmetrically"}, {"frequency_cm-1": 810, "symmetry": "B3u (∥ a)", "relative_intensity": 2, "raman_active": false, "kinetic_energy": "O 88%", "motion": "stretches Se–O"}, {"frequency_cm-1": 833, "symmetry": "Ag", "relative_intensity": null, "raman_active": true, "kinetic_energy": "O 90%", "motion": "stretches Se–O symmetrically"}, {"frequency_cm-1": 841, "symmetry": "B2g", "relative_intensity": null, "raman_active": true, "kinetic_energy": "O 91%", "motion": "stretches Se–O symmetrically"}, {"frequency_cm-1": 844, "symmetry": "B3u (∥ a)", "relative_intensity": 4, "raman_active": false, "kinetic_energy": "O 91%", "motion": "stretches Se–O symmetrically"}, {"frequency_cm-1": 848, "symmetry": "B1u (∥ c)", "relative_intensity": 0, "raman_active": false, "kinetic_energy": "O 91%", "motion": "stretches Se–O symmetrically"}, {"frequency_cm-1": 858, "symmetry": "B3u (∥ a)", "relative_intensity": 2, "raman_active": false, "kinetic_energy": "O 89%", "motion": "stretches Se–O"}, {"frequency_cm-1": 860, "symmetry": "B1u (∥ c)", "relative_intensity": 15, "raman_active": false, "kinetic_energy": "O 91%", "motion": "stretches Se–O symmetrically"}, {"frequency_cm-1": 861, "symmetry": "Ag", "relative_intensity": null, "raman_active": true, "kinetic_energy": "O 91%", "motion": "stretches Se–O symmetrically"}, {"frequency_cm-1": 864, "symmetry": "B2g", "relative_intensity": null, "raman_active": true, "kinetic_energy": "O 90%", "motion": "stretches Se–O"}]}, "structure": {"cell": {"a": 13.838, "b": 5.78, "c": 8.812}, "sites": [["Rb", "4c", 0.1265, 0.25, 0.009], ["Y", "4c", 0.399, 0.25, 0.1904], ["Se", "4c", 0.2028, 0.25, 0.4824], ["Se", "4c", 0.4379, 0.25, 0.7856], ["O", "4c", 0.3191, 0.25, 0.4172], ["O", "4c", 0.4749, 0.25, 0.9677], ["O", "8d", -0.0001, 0.5216, 0.2122], ["O", "8d", 0.205, 0.0211, 0.6029]], "relaxed_in": "r²SCAN", "starting_structure": "a measured one from the Crystallography Open Database"}, "ground_state": {"method": "r²SCAN", "program": "dft", "energy_above_hull_meV_per_atom": 0, "magnetic_order": "none"}, "notes_on_the_results": {"notes": ["The Born charges, as means over directions and each element's atoms, are 1.27 for Rb, 4.22 for Y, 2.55 for Se and −1.76 for O. A line's dipole needn't follow from the mean Born charges, since their principal values run from 1.33 to 3.36 for Se and from −3.49 to −0.87 for O."]}, "run_times": {"this_property": ["r²SCAN DFPT Γ-point phonons, permittivity and Born charges with their ground state (40 atoms, 12 k-points, further k-points of its own for the field's response): 3.0 min on 16 vCPUs (Intel Xeon)."]}}